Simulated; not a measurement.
{"step": "Si2Cl6* → 2 SiCl3*", "covered_by": "Mo*, 24 in the cell, or 17.7 a nm²", "face": "Mo₃Si(110)", "about": "Part of a network of reactions for the thermal atomic layer deposition of Mo3Si on itself. The slab was cut from the crystal at rev-vdW-DF2's lattice (a = 4.891 Å), and is 6.7 Å thick, with its lowest 44% of atoms held and Si outermost. In rev-vdW-DF2 it had the lowest surface energy of 15 endings of 5 low-index faces that aren't polar, each in its smallest cell, at chemical potentials midway between those of the film's equilibria with its two neighbouring solids. In rev-vdW-DF2's tests of this slab with Cl, CO and an adatom, a finer k-mesh than the energies' moved an energy of adsorption by up to 0.008 eV (0.5%), a wider cell (where the site was the same) by 0.005 eV (0.3%), and more held layers by 0.05 eV (3.1%), where the percentages are of those energies' mean size.", "method": "Plane-wave PAW DFT in our DFT code. rev-vdW-DF2 made the structures and vibrations, from starts that learned potentials proposed, and r²SCAN+rVV10, optB88-vdW and RPBE are single points on those structures. optB88-vdW is close kin to rev-vdW-DF2, so their agreement shows little. RPBE has no dispersion, so it binds large fragments too weakly, to the slab and to each other. A star marks what is adsorbed. Energies are electronic, with no zero-point energy unless they say so. PET-MAD ran with D3 dispersion. The slab is Mo48Si24, with its lowest 32 atoms held, in a cell of 1.35 nm² by 27.5 Å, with a dipole correction. Its k-mesh is 2×2 shifted for structures and 3×3 shifted for energies, which are extrapolated from a Gaussian smearing of 0.2 eV. Each energy had a search for lower electronic states. rev-vdW-DF2's also tested for a magnet, and the other methods have spin only where it found one. In a bond or a structure the slab's atoms are marked (s) and the layer's (l), and z is from the slab's highest atom under the layer alone. Atoms count as bonded within 1.22 times the sum of their covalent radii plus 0.1 Å, and hollows of different stacking aren't told apart. Wavenumbers are with the slab held still, so by the reduced mass the stretch of a bond to one of its atoms is too low, by up to about half where that atom is much the lighter. The layer is held still too, so the stretch of a heavy atom's bond to one of its light atoms can be several times too low. The layer serves as the surface. Its atoms stay near their places in the lowest arrangement found in which all touch the slab, and none of the slab's moves by over about 1.8 Å. Each energy is taken against that layer alone. Whatever the equation names is added to the whole layer. Whether such a layer would form, or last at a process's temperature, isn't tested here. Each reactant and product is at its lowest found, in a cell of its own with the whole layer. But Si2Cl6* was sought by landing the free molecule, so a lower form may lie behind a barrier. A path may pass through such a form, and the values still count from the given one.", "the_layer_alone_in_rev-vdW-DF2": {"copies_by_their_bonds": {"Mo to 3 Mo and 3 Si": 8, "Mo to 2 Mo and 2 Si": 8, "Mo to 1 Si": 8}, "contacts_of_bonding_length_between_copies": {"Mo–Mo": 80}}, "search": "The learned potential PET-MAD began 18 scans and 40 guesses with the bonds half made, and refined the lowest. DFT tried 3 of its lowest paths, and a lower one may exist. Moves between sites are taken to be faster than the step.", "known_errors": ["Against 15 barriers of small molecules on Ru, Rh, Ir and NiAl, derived from measurements (three are those of functionals that match molecular beams, one of them RPBE), the mean absolute error was 0.41 eV (46% of the mean size) in rev-vdW-DF2, 0.50 (55%) in r²SCAN+rVV10, 0.35 (39%) in optB88-vdW and 0.16 (18%) in RPBE. On average rev-vdW-DF2 put the 7 from the gas 0.56 eV (77%) too low, the 5 splittings on the surface 0.29 eV (31%) too low and the 3 recombinations 0.28 eV (22%) too high. In rev-vdW-DF2, 29 differences between them of over 0.2 eV (0.87 on average) were 58% off, and 86% had the right sign. So rev-vdW-DF2 missed our pass mark (0.2 eV and 25%, with differences under 50% off and 85% right in sign). RPBE met it. Trends between faces are barely tested. No measured case had a halogen, a precursor or a large ligand, or was on Mo or a silicide.", "That check is of clean faces. Among spectators only two values were checked, water's binding among O on Ru and CO's barrier to burning among O on Rh (with 0.44 of a layer, against the measured 0.5), and the mean absolute error was 0.18 eV (20% of the mean size) in rev-vdW-DF2, 0.33 (37%) in r²SCAN+rVV10, 0.18 (21%) in optB88-vdW and 0.27 (30%) in RPBE. These are too few for a pass.", "A lower arrangement may exist. A fragment that is no step's reactant has seldom had such a start.", "Of 161 random states and tops on covered faces, a search twice as long from another seed found one lower by over 0.1 eV for 29 (18%), by 1.12 eV at most, and only a higher one for 25. It found one for 1 of the 2 that had none.", "In 14 random cases with no spin in the narrower cells, VASP's r²SCAN+rVV10 gave the saddles' heights over their two ends within 0.008 eV of this program's on average (1.0% of their mean size), and 0.04 eV at worst."], "outcome": "On the lowest proposed path DFT couldn't converge this step's saddle, so the barrier is only an estimate, which may be too high or too low. The top is no stationary point: DFT relaxed it with its reacting coordinates held where PET-MAD's path was highest, and with springs on any other bond within the adsorbate that was about to part. Its distances from the slab were held too, as a first relaxation slid away from that point or was otherwise unsound. ", "in_rev-vdW-DF2": {"apart": {}, "at_the_top": {"bonds_to_the_slab_Å": {"Cl1–Mo(l)": [2.66], "Cl3–Mo(l)": [2.55], "Cl6–Mo(l)": [2.53]}, "own_bonds_Å": {"Cl1–Si2": 2.12, "Si2–Cl3": 2.11, "Si2–Cl4": 2.06, "Si2–Si5": 2.36, "Si5–Cl6": 2.15, "Si5–Cl7": 2.05, "Si5–Cl8": 2.04}, "bader_charge_e": -0.39, "bader_charges_e": {"Cl1": -0.75, "Si2": 1.96, "Cl3": -0.74, "Cl4": -0.71, "Si5": 2.05, "Cl6": -0.77, "Cl7": -0.71, "Cl8": -0.72}, "work_function_eV": {"the_layer_alone": 4.19, "with_it": 3.75}, "wavenumbers_cm-1": "18i 17 28 33 36 43 57 71 86 93 98 118 142 146 180 193 201 244 358 460 467 511 548 582"}}, "notes": ["Si2Cl6* has no energy on this layer, as no state was found in which both stay whole.", "The clean face's top is no saddle.", "The two faces' tops are bound in unlike ways, so their difference includes a change of path."], "run_times": ["a search for a fragment's layers with the learned potential PET-MAD (100 atoms): 3,486 s on 16 vCPUs (AMD EPYC).", "anneals by molecular dynamics, and relaxations with a learned potential, and not DFT (96 atoms): 92 s on one shared H100.", "relaxations with a learned potential, and not DFT (96 atoms): 1 s on one shared H100.", "rev-vdW-DF2 relaxation of a slab in our DFT code, 4 runs (96 atoms): 214 to 279 s each on 16 vCPUs (AMD EPYC).", "rev-vdW-DF2 single point on a slab in our DFT code, with a search for lower electronic states, 3 runs (96 atoms): 47 to 643 s each on 16 vCPUs (AMD EPYC, Intel Xeon).", "a search for a fragment's poses with the learned potential PET-MAD (104 atoms): 2,652 s on 16 vCPUs (Intel Xeon).", "a search for a step's saddles with the learned potential PET-MAD (104 atoms): 2,563 s on 16 vCPUs (Intel Xeon).", "rev-vdW-DF2 search for a saddle and its ends in our DFT code, with the learned potential PET-MAD choosing the steps, 2 runs (104 atoms): 5,125 to 12,801 s each on 16 vCPUs (Intel Xeon).", "r²SCAN+rVV10 single point on a slab in our DFT code, with a search for lower electronic states, 2 runs (96 to 104 atoms): 383 to 388 s each on 16 vCPUs (Intel Xeon).", "optB88-vdW single point on a slab in our DFT code, with a search for lower electronic states, 2 runs (96 to 104 atoms): 114 to 199 s each on 16 vCPUs (Intel Xeon).", "RPBE single point on a slab in our DFT code, with a search for lower electronic states, 2 runs (96 to 104 atoms): 61 to 208 s each on 16 vCPUs (AMD EPYC, Intel Xeon).", "rev-vdW-DF2 relaxation of a held top in our DFT code, with the learned potential PET-MAD choosing the steps, 2 runs (104 atoms): 188 to 459 s each on 16 vCPUs (Intel Xeon).", "a run of our DFT code that needed more memory (104 atoms): 1,215 s on 16 vCPUs (Intel Xeon).", "rev-vdW-DF2 single point on a slab in our DFT code, with a search for lower electronic states (104 atoms): 426 s on 32 vCPUs (AMD EPYC).", "rev-vdW-DF2 force constants of an adsorbate by finite differences in our DFT code, 2 runs (104 atoms): 839 to 1,070 s each on 16 vCPUs (Intel Xeon)."]}